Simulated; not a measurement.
{"material": "amorphous Ti₁O₁.₇₁N₀.₁₉ on GaN", "family": "amorphous insulators on GaN and silicon carbide", "design": {"channel": "GaN", "host": "Ti", "guest": null, "share": 0.3, "nitrogen": 0.1}, "what": "one cell of amorphous Ti₁O₁.₇₁N₀.₁₉", "formula": "Ti36N6O63", "method": "Quenched from the melt with the learned potential PET-MAD, which also gave the vibrations, and relaxed with its cell in r²SCAN (our DFT code). The gap with vibrations is from one snapshot, so its difference from the gap at rest is noisy. A gap is at Γ. It passes over one filled level for every 20 anions, and up to as many empty ones that are spread over fewer than ten atoms. The number of empty levels that are passed over is 0 in r²SCAN, 0 in HSE06, and in dielectric-dependent PBE0 0 at rest and 1 in the snapshot. So those four gaps may not all end on the same level. With no empty level passed over in each, and the same filled ones, the gaps would be 2.81, 3.83, 4.19 and 3.92 eV. Our DFT code is version 0.2.0, and VASP is version 6.6.1, in our patched build r10. PET-MAD gives forces in two ways, as the gradient of its energy and by a quicker direct prediction, which needn't agree with it. This cell was quenched with the gradient, and the glasses in the method's own check against measurements with the direct forces. The optical permittivity is from r²SCAN in VASP.", "check_against_measurements": {"summary": "Barriers for holes were compared with 18 photoemission values from three groups, mostly of simple oxides on GaN. A change of insulator within one group's values was 0.63 eV off, against 1.03 eV for predicting no change, but among the metal oxides alone it was hardly better than predicting no change. Barriers for electrons failed the same check (1.6 eV off, no better than no change), and oxynitrides, the interface's own dipole and the other properties are unchecked.", "properties": {"barrier for holes": {"bar": "missed, with an error in a change of 0.63 eV, where 0.5 was allowed and predicting no change gives 1.03", "least_change_taken_as_resolved": "0.65 eV"}}, "failed": {"barrier for electrons": "an error in a change of 1.63 eV, against a bar of 0.50 and 1.60 for predicting no change"}}, "known_limit": "Against 12 measured cases on GaN and SiC, ten of this method's conduction edges were within about 0.8 eV, as often high as low. MgO's was about 3 eV too low, and that of an oxide of Al and Ti 1.5 eV too high. So a change in the barrier for electrons between insulators was no better than predicting none.", "caveats": ["By our own rule, a cell is partly crystallised if its cations' strongest Bragg peak is over half a perfect crystal's. Glassy ones have 0.15 to 0.4 of it, and some lie between.", "The hybrid's gaps of these glasses can miss those of real films by about 2 eV either way. Silica's is 9.9 eV against a measured 8.9 (Afanas'ev and Stesmans, 2000), and MgO's barriers on GaN are 2.3 eV for holes and 0.1 for electrons, against a measured 1.2 and 2.8 (Supardan and colleagues, 2019)."], "quench_ps": 14.7, "partly_crystallised": false, "density_g_cm3": 3.307, "optical_permittivity_zz": 4.913, "gap_ev": {"r2scan": 2.808, "hse06": 3.829, "dielectric_dependent_pbe0": 4.192, "dielectric_dependent_pbe0_with_vibrations": 4.07}, "cations": {"Ti": {"anions_around": 5.306, "median_bond_angstrom": 1.935}}, "largest_force_left_ev_angstrom": 0.035, "structure_from_learned_potential": {"lattice_angstrom": [[11.23, 0.0, 0.0], [0.0, 11.23, 0.0], [0.0, 0.0, 11.23]], "sites_fractional": [["O", 0.2663, 0.4608, 0.2867], ["Ti", 0.2492, 0.0562, 0.6206], ["Ti", 0.3739, 0.0779, 0.2241], ["Ti", 0.6716, 0.0089, 0.2494], ["Ti", 0.6424, 0.2483, 0.8165], ["Ti", 0.1125, 0.1569, 0.8254], ["O", 0.1857, 0.8723, 0.5833], ["O", 0.7629, 0.984, 0.9731], ["O", 0.8607, 0.2008, 0.673], ["N", 0.9061, 0.4113, 0.3301], ["O", 0.968, 0.659, 0.7623], ["O", 0.9987, 0.0885, 0.924], ["O", 0.5117, 0.5606, 0.7884], ["Ti", 0.5606, 0.8063, 0.5952], ["O", 0.5107, 0.4307, 0.3467], ["Ti", 0.4686, 0.8708, 0.0525], ["Ti", 0.392, 0.5658, 0.6848], ["Ti", 0.01, 0.9167, 0.6081], ["Ti", 0.6703, 0.9341, 0.8524], ["Ti", 0.6513, 0.4684, 0.644], ["O", 0.0764, 0.4506, 0.1483], ["O", 0.1737, 0.2514, 0.9843], ["O", 0.9141, 0.6214, 0.1548], ["O", 0.6897, 0.1082, 0.5105], ["N", 0.7881, 0.2275, 0.9092], ["Ti", 0.7424, 0.3976, 0.9742], ["Ti", 0.1043, 0.152, 0.3642], ["O", 0.9273, 0.7727, 0.5537], ["O", 0.5714, 0.8064, 0.7581], ["Ti", 0.5331, 0.0872, 0.4809], ["O", 0.3034, 0.8357, 0.0175], ["O", 0.1754, 0.6863, 0.2068], ["O", 0.3958, 0.16, 0.5568], ["O", 0.1932, 0.1245, 0.2257], ["O", 0.6785, 0.5611, 0.9799], ["Ti", 0.8917, 0.3461, 0.7546], ["O", 0.1495, 0.8266, 0.8137], ["Ti", 0.0553, 0.3734, 0.9934], ["Ti", 0.6345, 0.6663, 0.8478], ["O", 0.9461, 0.1603, 0.3342], ["O", 0.5074, 0.5352, 0.5605], ["O", 0.6242, 0.7183, 0.4591], ["N", 0.731, 0.4026, 0.7803], ["Ti", 0.1036, 0.6595, 0.8427], ["Ti", 0.4023, 0.3979, 0.2334], ["O", 0.9355, 0.4363, 0.6307], ["O", 0.549, 0.7362, 0.9754], ["O", 0.0656, 0.5394, 0.4404], ["O", 0.4989, 0.9396, 0.5366], ["Ti", 0.1094, 0.1235, 0.0763], ["O", 0.3409, 0.9594, 0.7365], ["O", 0.3346, 0.4125, 0.6761], ["O", 0.7205, 0.6318, 0.6908], ["O", 0.1903, 0.0666, 0.4701], ["O", 0.3966, 0.0471, 0.0708], ["Ti", 0.9048, 0.4967, 0.4766], ["O", 0.2154, 0.0423, 0.9265], ["Ti", 0.5599, 0.6078, 0.0998], ["Ti", 0.0708, 0.6181, 0.1053], ["O", 0.0627, 0.7397, 0.9897], ["O", 0.3963, 0.6621, 0.3758], ["O", 0.4678, 0.1856, 0.8235], ["Ti", 0.7822, 0.7836, 0.4469], ["O", 0.9293, 0.0142, 0.5195], ["O", 0.7646, 0.7797, 0.8557], ["N", 0.5134, 0.957, 0.9118], ["O", 0.7265, 0.8588, 0.5922], ["O", 0.7616, 0.8981, 0.3383], ["O", 0.5964, 0.9155, 0.1485], ["O", 0.4026, 0.7297, 0.6206], ["Ti", 0.8708, 0.2598, 0.2287], ["Ti", 0.1587, 0.8855, 0.98], ["Ti", 0.4045, 0.2689, 0.6838], ["O", 0.7333, 0.4559, 0.5138], ["O", 0.5632, 0.312, 0.6622], ["O", 0.7647, 0.132, 0.1743], ["O", 0.2627, 0.1818, 0.7363], ["O", 0.0505, 0.3056, 0.814], ["N", 0.5275, 0.0716, 0.3182], ["O", 0.8974, 0.922, 0.7256], ["O", 0.6802, 0.0634, 0.7527], ["O", 0.8347, 0.63, 0.3898], ["O", 0.5958, 0.3259, 0.9493], ["Ti", 0.2745, 0.8099, 0.6983], ["Ti", 0.3881, 0.056, 0.8846], ["Ti", 0.5314, 0.5825, 0.4017], ["Ti", 0.8499, 0.1185, 0.0056], ["O", 0.1215, 0.5317, 0.951], ["O", 0.3328, 0.91, 0.2673], ["O", 0.0962, 0.0545, 0.6911], ["O", 0.1327, 0.301, 0.4034], ["N", 0.9761, 0.2317, 0.1025], ["O", 0.4607, 0.4862, 0.1043], ["Ti", 0.3216, 0.7517, 0.2576], ["Ti", 0.8005, 0.0639, 0.6238], ["O", 0.9093, 0.4236, 0.9327], ["O", 0.7724, 0.3938, 0.1433], ["Ti", 0.8126, 0.5332, 0.2404], ["O", 0.3889, 0.2407, 0.2184], ["Ti", 0.8417, 0.7505, 0.7097], ["Ti", 0.1083, 0.4409, 0.3252], ["O", 0.2461, 0.6392, 0.7479], ["O", 0.4455, 0.7225, 0.1589], ["O", 0.0825, 0.9608, 0.1001], ["O", 0.6466, 0.5954, 0.2412]]}, "structure_after_r2scan": {"lattice_angstrom": [[11.158, -0.02, 0.051], [-0.02, 11.159, 0.021], [0.051, 0.021, 11.353]], "sites_fractional": [["O", 0.2714, 0.4645, 0.2821], ["Ti", 0.2483, 0.0568, 0.6209], ["Ti", 0.3718, 0.0755, 0.2266], ["Ti", 0.6692, 0.0056, 0.2481], ["Ti", 0.6422, 0.2487, 0.8186], ["Ti", 0.1133, 0.1572, 0.8269], ["O", 0.1886, 0.8737, 0.5848], ["O", 0.763, 0.9797, 0.9762], ["O", 0.8625, 0.202, 0.6742], ["N", 0.9031, 0.4103, 0.3277], ["O", 0.9673, 0.657, 0.7628], ["O", 0.9985, 0.0884, 0.9265], ["O", 0.5094, 0.5605, 0.7902], ["Ti", 0.5625, 0.8055, 0.5974], ["O", 0.5145, 0.4277, 0.3465], ["Ti", 0.4627, 0.8699, 0.057], ["Ti", 0.3906, 0.5645, 0.6869], ["Ti", 0.011, 0.9169, 0.6079], ["Ti", 0.6702, 0.9339, 0.8549], ["Ti", 0.6534, 0.4684, 0.6433], ["O", 0.0769, 0.451, 0.1466], ["O", 0.1736, 0.2531, 0.9841], ["O", 0.9133, 0.6231, 0.1529], ["O", 0.69, 0.1101, 0.5136], ["N", 0.785, 0.2266, 0.9142], ["Ti", 0.7433, 0.3981, 0.9736], ["Ti", 0.1012, 0.1518, 0.3641], ["O", 0.9285, 0.772, 0.5543], ["O", 0.5692, 0.8078, 0.7594], ["Ti", 0.5339, 0.0871, 0.482], ["O", 0.3008, 0.8359, 0.0119], ["O", 0.1735, 0.6844, 0.2077], ["O", 0.3967, 0.1597, 0.5581], ["O", 0.1916, 0.1224, 0.2275], ["O", 0.6795, 0.5627, 0.9792], ["Ti", 0.8961, 0.3493, 0.7492], ["O", 0.1478, 0.8278, 0.8125], ["Ti", 0.0563, 0.3763, 0.9906], ["Ti", 0.6309, 0.6671, 0.8491], ["O", 0.9424, 0.1612, 0.3346], ["O", 0.508, 0.5327, 0.5631], ["O", 0.627, 0.7179, 0.4617], ["N", 0.7344, 0.4025, 0.7797], ["Ti", 0.1027, 0.6615, 0.8433], ["Ti", 0.4074, 0.3966, 0.2327], ["O", 0.9358, 0.4368, 0.6235], ["O", 0.5463, 0.7356, 0.976], ["O", 0.0654, 0.542, 0.4321], ["O", 0.4993, 0.9382, 0.5375], ["Ti", 0.1099, 0.1255, 0.0781], ["O", 0.3422, 0.9601, 0.737], ["O", 0.3324, 0.4111, 0.6756], ["O", 0.7174, 0.633, 0.6903], ["O", 0.1863, 0.0709, 0.4737], ["O", 0.3941, 0.0445, 0.0754], ["Ti", 0.9048, 0.4975, 0.4697], ["O", 0.2162, 0.0444, 0.9263], ["Ti", 0.5616, 0.6087, 0.099], ["Ti", 0.0711, 0.619, 0.1042], ["O", 0.0601, 0.7407, 0.9886], ["O", 0.4019, 0.6593, 0.3785], ["O", 0.4685, 0.1848, 0.8222], ["Ti", 0.7838, 0.7852, 0.4476], ["O", 0.9303, 0.0156, 0.5207], ["O", 0.7636, 0.7794, 0.854], ["N", 0.5145, 0.9588, 0.918], ["O", 0.7276, 0.8606, 0.592], ["O", 0.7607, 0.9004, 0.3402], ["O", 0.5941, 0.9097, 0.1506], ["O", 0.4026, 0.7279, 0.6213], ["Ti", 0.8686, 0.2588, 0.2278], ["Ti", 0.1555, 0.8871, 0.9778], ["Ti", 0.4055, 0.2685, 0.6842], ["O", 0.7291, 0.4617, 0.5087], ["O", 0.5655, 0.3121, 0.6638], ["O", 0.7625, 0.1308, 0.1733], ["O", 0.2619, 0.1826, 0.7358], ["O", 0.0523, 0.3076, 0.8145], ["N", 0.5278, 0.0689, 0.3207], ["O", 0.8977, 0.921, 0.7248], ["O", 0.682, 0.0624, 0.754], ["O", 0.8367, 0.6318, 0.3866], ["O", 0.5938, 0.3305, 0.9468], ["Ti", 0.2764, 0.8102, 0.6992], ["Ti", 0.3885, 0.0541, 0.8838], ["Ti", 0.5367, 0.578, 0.4064], ["Ti", 0.8479, 0.1159, 0.007], ["O", 0.1241, 0.5336, 0.9526], ["O", 0.3332, 0.9042, 0.2655], ["O", 0.0956, 0.054, 0.6942], ["O", 0.1323, 0.3027, 0.3972], ["N", 0.9751, 0.2317, 0.1026], ["O", 0.4669, 0.4825, 0.1035], ["Ti", 0.3212, 0.7446, 0.263], ["Ti", 0.8003, 0.0647, 0.6247], ["O", 0.9101, 0.4257, 0.9303], ["O", 0.7733, 0.3956, 0.1413], ["Ti", 0.8108, 0.5347, 0.2377], ["O", 0.3918, 0.2388, 0.2187], ["Ti", 0.8418, 0.7489, 0.7093], ["Ti", 0.1115, 0.4433, 0.319], ["O", 0.2459, 0.6394, 0.7507], ["O", 0.4387, 0.7183, 0.1565], ["O", 0.0815, 0.9622, 0.099], ["O", 0.6481, 0.5989, 0.2395]]}, "run_times": ["r²SCAN and HSE06 on the channel's crystal in our DFT code (4 atoms): 11 s on 16 vCPUs (Intel Xeon).", "melt and quench of the insulator on the channel with PET-MAD, 10 runs (287 atoms): 618 to 3,534 s each on 16 vCPUs (AMD EPYC, Intel Xeon).", "r²SCAN relaxation of the stack in our DFT code, 10 runs (377 atoms): 411 to 953 s each on 16 vCPUs (AMD EPYC, Intel Xeon).", "melt, quench and vibrations of the glass with PET-MAD, on its energy's gradient, 6 runs (105 atoms): 2,239 to 2,509 s each on 4 vCPUs (AMD EPYC).", "r²SCAN relaxation of the glass in our DFT code, 6 runs (105 atoms): 143 to 423 s each on 16 vCPUs (AMD EPYC).", "levels of the glass in our DFT code, once with HSE06 and twice with dielectric-dependent PBE0, 6 runs (105 atoms): 266 to 446 s each on 16 vCPUs (AMD EPYC, Intel Xeon)."]}